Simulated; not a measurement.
{"formula": "TiS3", "space_group": "P2_1/m", "property": "the optical frequencies, with the atoms that move in each", "method": {"name": "lattice dynamics at Γ, starting from the crystal as relaxed in HSEsol", "program": "our DFT code", "run_in": "HSEsol", "as_run": ["Our DFT code calculated the vibrations at Γ by perturbation theory in HSEsol, for the relaxed crystal. The force constants come from a coarser k-mesh than usual, and are corrected by the change that r²SCAN shows between the two."], "in_general": "The harmonic frequencies at the zone centre of the primitive cell are calculated in the ground state's own method and magnetic order, for a metal or an insulator. They leave out the longitudinal shift, anharmonicity and the rest of the zone, so they can't show that a crystal is stable. Against 15 or more crystals' measurements, r²SCAN's and HSE06's highest frequency was typically 2 or 3% off, more if soft. Our DFT code gives the force constants, or VASP the forces on displaced atoms, from which our own scripts take them. The scripts impose the crystal's symmetry and the acoustic sum rule, and find the modes."}, "notes": ["Our DFT code calculated the vibrations at Γ by perturbation theory in HSEsol, for the relaxed crystal. The force constants come from a coarser k-mesh than usual, and are corrected by the change that r²SCAN shows between the two."], "structure": {"cell": {"a": 4.92, "b": 3.366, "c": 8.913, "beta": 97.38}, "sites": [["Ti", "2e", 0.2152, 0.25, 0.3504], ["S", "2e", 0.0293, 0.25, 0.8161], ["S", "2e", 0.6182, 0.25, 0.8163], ["S", "2e", 0.7386, 0.25, 0.4511]], "relaxed_in": "HSEsol", "starting_structure": "a measured one from the Crystallography Open Database"}, "values": {"lowest_optical_vibration_at_Γ_in_cm⁻¹": 83, "highest_vibration_at_Γ_without_the_longitudinal_shift_in_cm⁻¹": 589}, "notes_on_the_results": {"notes": ["Optical vibrations at Γ in cm⁻¹, each with the element that has the largest share of its kinetic energy: 83 (94% S), 95 (93% S), 104 (100% S), 111 (100% S), 119 (72% S), 130 (60% S), 176 (74% S), 224 (99% S), 225 (99% S), 233 (99% S), 289 (71% Ti), 300 (66% Ti), 307 (96% S), 311 (87% S), 320 (81% S), 327 (50% Ti), 351 (59% Ti), 392 (52% Ti), 426 (51% Ti), 585 (98% S), 589 (97% S). In a polar crystal these are the transverse frequencies.", "Each element's frequency in cm⁻¹, if one of its atoms moved in every primitive cell, all in step, with the other atoms held, as a root mean square over sites and directions: Ti 286 and S 287. That leaves out the forces between an atom and its own copies, the nearest 3.4 Å away, so an atom that moved alone could be far faster. The root mean square of all the frequencies at Γ, with the three acoustic ones as zero, is 287 cm⁻¹."]}, "run_times": {"this_calculation": ["Our DFT code, HSEsol DFPT Γ-point phonons with their ground state (8 atoms, 70 k-points): 12 min on 16 vCPUs (Intel Xeon).", "Our DFT code, r²SCAN DFPT Γ-point phonons with their ground state, 2 runs (8 atoms): 66 s (70 k-points) and 4.2 min (288 k-points) on 16 vCPUs (Intel Xeon).", "Together these used 4.7 vCPU-hours."]}}